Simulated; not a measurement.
{"formula": "CsCu2ICl2", "space_group": "P2_1/m", "property": "Seebeck coefficient against doping and temperature", "of": {"carriers": "electrons"}, "method": {"name": "Boltzmann equation at a constant relaxation time, on HSE06's bands with spin–orbit coupling, as our own script fitted them to its levels and r²SCAN's", "program": "The DFT code and BoltzTraP2 26.3.1", "known_error": "In our only tests with gaps over 1 eV in r²SCAN, on three oxides and TiCoSb, whose gaps reach 2.2 eV, it fell short of all 14 measured coefficients, typically by a third."}, "notes": ["BoltzTraP2 interpolated the bands from 123 k-points that symmetry leaves distinct, and misses further points near the edges by about 1 meV.", "Each mass is that of one parabolic band with as many electrons and the same conductivity or Seebeck coefficient.", "The values without an axis are for grains of all orientations side by side. In so low a symmetry the axes are the conductivity's principal ones, which are found anew at each doping and temperature.", "While one sign of carrier conducts, the coefficient depends on how the relaxation time changes with energy, and not on its length. The second set of values has scattering in proportion to the density of states, which in doped crystals missed measurements by more, nearly always falling short, and sometimes had the wrong sign.", "The highest power factor is sought among the dopings of 10¹⁷ to 10²¹ per cm³ that give the coefficient the carriers' own sign, and leave the Fermi level within 0.5 eV of the gap.", "Doping only moves the Fermi level in the static crystal's bands, which is crude at 10²¹ per cm³. Phonon drag and polarons are left out, and whether the crystal can be so doped or so heated isn't calculated.", "The remaining notes are on the crystal's structure and ground state.", "r²SCAN+rVV10 puts Cu's and Ag's filled d levels too high, so such a compound's gap is typically 1 to 2 eV too narrow, and can close."], "caution": "Some of these results are doubtful; see the notes after them.", "values": {"net_doping_per_cm3": [1e+18, 1e+19, 1e+20, 1e+21], "seebeck_coefficient_microvolt_per_K": {"300 K": [-375, -187, -56, null], "600 K": [-466, -271, -106, null], "900 K": [-520, -324, -145, null]}, "seebeck_coefficient_with_scattering_by_density_of_states_microvolt_per_K": {"300 K": [-325, -144, -28, null], "600 K": [-412, -219, -61, null], "900 K": [-462, -266, -90, null]}, "seebeck_coefficient_by_axis_microvolt_per_K": {"best conducting": {"300 K": [-376, -188, -57, null], "600 K": [-466, -272, -106, null], "900 K": [-520, -324, -146, null]}, "second": {"300 K": [-376, -188, -57, null], "600 K": [-467, -272, -107, null], "900 K": [-522, -326, -148, null]}, "third": {"300 K": [-374, -186, -55, null], "600 K": [-464, -270, -104, null], "900 K": [-517, -321, -141, null]}}, "conductivity_over_relaxation_time_1e18_per_ohm_m_s": {"300 K": [0.068, 0.68, 6.0, null], "600 K": [0.064, 0.63, 5.7, null], "900 K": [0.059, 0.58, 5.3, null]}, "conductivity_over_relaxation_time_by_axis_1e18_per_ohm_m_s": {"best conducting": {"300 K": [0.077, 0.76, 6.8, null], "600 K": [0.072, 0.71, 6.5, null], "900 K": [0.066, 0.66, 6.0, null]}, "second": {"300 K": [0.067, 0.66, 5.9, null], "600 K": [0.063, 0.62, 5.7, null], "900 K": [0.058, 0.58, 5.3, null]}, "third": {"300 K": [0.061, 0.6, 5.2, null], "600 K": [0.057, 0.56, 5.0, null], "900 K": [0.051, 0.51, 4.6, null]}}, "fermi_level_above_the_conduction_band_bottom_eV": {"300 K": [-0.05, 0.02, 0.18, null], "600 K": [-0.15, -0.02, 0.17, null], "900 K": [-0.28, -0.1, 0.14, null]}, "conductivity_mass_in_electron_masses": {"300 K": [0.41, 0.42, 0.47, null], "600 K": [0.44, 0.45, 0.5, null], "900 K": [0.48, 0.48, 0.53, null]}, "seebeck_mass_in_electron_masses": {"300 K": [0.4, 0.4, 0.41, null], "600 K": [0.4, 0.4, 0.42, null], "900 K": [0.41, 0.41, 0.42, null]}, "highest_power_factor_over_relaxation_time_1e10_W_per_m_K2_s": {"300 K": 2.5, "600 K": 6.7, "900 K": 11}, "doping_at_that_power_factor_per_cm3": {"300 K": 2e+19, "600 K": 6e+19, "900 K": 9e+19}, "seebeck_coefficient_at_that_power_factor_microvolt_per_K": {"300 K": -138, "600 K": -141, "900 K": -150}, "gap_of_these_bands_eV": 3.52}, "structure": {"cell": {"a": 7.481, "b": 5.538, "c": 8.487, "beta": 110.19}, "sites": [["Cs", "2e", 0.1654, 0.25, 0.3586], ["Cu", "4f", 0.3878, 0.5088, 0.8501], ["I", "2e", 0.7015, 0.25, 0.9151], ["Cl", "2e", 0.1226, 0.25, 0.7494], ["Cl", "2e", 0.6393, 0.25, 0.3839]], "relaxed_in": "r²SCAN+rVV10", "starting_structure": "a calculated one from the Materials Project"}, "ground_state": {"method": "r²SCAN+rVV10", "program": "dft", "energy_above_hull_meV_per_atom": 0, "magnetic_order": "none"}, "notes_on_the_results": {"notes": ["The bands are r²SCAN's, corrected by a fit to HSE06's own levels at 48 k-points. Near the edges the fit misses a point that is left out of it by about 10 meV, on average.", "The bands have a gap of 3.52 eV, against a gap of 2.50 eV in r²SCAN with spin–orbit coupling.", "Within 0.3 eV of their bottom, the conduction bands have minima at Γ (one valley). Near the valence band's top the fit misses one of HSE06's own levels by 39 meV.", "A null Seebeck coefficient at one doping is where the Fermi level would lie over 0.5 eV beyond the gap, which wasn't calculated."]}, "run_times": {"this_property": ["r²SCAN single point, 2 runs (12 atoms): 10 s (36 k-points) and 19 s (120 k-points) on 4 vCPUs (AMD EPYC).", "r²SCAN single point with band energies (12 atoms, 36 k-points, bands at 75 k-points): 14 s on 16 vCPUs (AMD EPYC).", "r²SCAN single point with band energies (12 atoms, 36 k-points, bands at 5 k-points): 10 s on 4 vCPUs (AMD EPYC).", "r²SCAN+SOC single point with band energies, 6 runs (12 atoms, 36 k-points): from 14 s (bands at 32 k-points) to 63 s (bands at 39 k-points) on 16 vCPUs, summing to 3.4 min.", "Gaussian-process model of a hybrid's correction to the bands, 4 runs: 1 to 2 s each on 4 vCPUs (AMD EPYC), summing to 7 s.", "HSE06+SOC single point with band energies, 3 runs (12 atoms, 12 k-points, light settings): from 91 s (bands at 18 k-points) to 3.1 min (bands at 12 k-points) on 16 vCPUs, summing to 7.2 min.", "BoltzTraP2, band interpolation and Boltzmann transport (12 atoms, 11 bands, 123 irreducible k-points): 5 s on 4 vCPUs (AMD EPYC).", "BoltzTraP2, band interpolation and search for valleys (12 atoms, 11 bands, 123 irreducible k-points): 2 s on 4 vCPUs (AMD EPYC).", "Together these used 3.0 vCPU-hours."]}}